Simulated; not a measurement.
{"material": "amorphous SiO₂/largely crystalline HfO₂ with an oxide layer of 50% Li and 50% Nb", "family": "dipole layers between amorphous silica and largely crystalline hafnia", "design": {"dopant": "Li", "codopant": "Nb", "share": 50}, "added_cations_1e14_per_cm2": {"Li": 3.63, "Nb": 3.63}, "method": "Learned potentials made this structure. NEP89 quenched the two films, and PET-MAD relaxed them, and then, with every mass set to 25 u, melted the middle of the stack at 5000 K, held it at 3200 K for 4.5 ps, cooled it to 1400 K in 9 ps and then to 100 K, and relaxed it. r²SCAN at 500 eV (PAW, Γ point, dipole correction) then relaxed it for up to 12 steps, towards 0.12 eV/Å. Atoms tagged 0 stayed where the potentials put them, and those tagged 2 moved as one body. The undoped stacks' and crystalline oxides' values were calculated beforehand in the DFT code, with the same PAW files. A threshold shift is the vacuum step of a blank, which is the same stack with a layer of HfO₂, less this stack's.", "check_against_measurements": "This method missed its check: for six elements, differences between mean shifts were 0.32 V off, where 0.25 was allowed and predicting no change gives 0.44. That supports a large change's direction, and not its size. The other quantities are unchecked. No measured shift was compared for Li. No measured shift was compared for Nb.", "limits": "There is no silicon channel, gate metal or fixed charge, and the layer was put at the interface by hand. The potentials have no explicit long-range electrostatics. PET-MAD's energies favour large dipoles more than r²SCAN's do, so it probably exaggerates differences between layers. The slab's free faces can set its gap. The melt's height is fixed by an assumed volume for each oxide, which the added thickness mostly repeats.", "note": "This is one small glass. Its step scatters from glass to glass by 0.6 to 1.2 V, depending on the layer, so only the mean of many is a prediction. A state's shares are as the DFT code divides it among the atoms, and another division would give other shares.", "zero_of_the_shifts": "The blank only adds HfO₂ to HfO₂, which should shift nothing, yet its vacuum step lies 0.26 ± 0.05 V from that of the stack with no layer, for an unknown cause. So the zero of these shifts is unsure by about that much, and those from the blank were mostly more negative than the measured ones.", "threshold_shift_of_all_cells_V": {"mean": -0.575, "standard_error": 0.079, "cells": 125, "mean_from_the_stack_with_no_layer": -0.315}, "r2SCAN": {"vacuum_step_hafnia_less_silica_eV": -0.808, "slab_gap_eV": 2.626, "highest_filled_state_shares": {"O": 0.93, "Si": 0.04, "Hf": 0.0, "Nb": 0.0, "Li": 0.03}, "lowest_empty_state_shares": {"O": 0.33, "Si": 0.01, "Hf": 0.02, "Nb": 0.63, "Li": 0.0}, "threshold_shift_V": -0.561, "largest_force_left_eV_per_angstrom": 0.116, "dopants": {"Li": {"effective_coordination_number": 3.2, "oxygen_bond_angstrom": 1.961, "share_of_its_oxygens_on_Si": 0.43, "share_of_its_oxygens_on_Hf": 0.71}, "Nb": {"effective_coordination_number": 4.58, "oxygen_bond_angstrom": 1.92, "share_of_its_oxygens_on_Si": 0.58, "share_of_its_oxygens_on_Hf": 0.47}}, "Si_O_Si_bridges": 39, "oxygens_on_one_Si": 18, "O_O_bonds": 0}, "structure_from_the_learned_potentials": {"cell_angstrom": [10.5, 10.5, 29.0], "elements": "O O Si O O O O Si Si O O Si O O O Si O O Si Si Si O O Si O O O Si O O Si Si O O O O O Si Si O O O Si Si O O Si O O Si O O O O O O O O O Si O Si Si O O O O Si Si O O Si Hf O O O Hf Hf O O O Hf O Hf O Hf Hf O O Hf Hf O O O O Hf O O O O Hf Hf O Hf Hf O O O O O O O O O Hf Hf Hf Hf O O O O O Hf O O Hf O O O O Hf O O O Hf Hf O O O Hf O O O Nb O O Nb O Li O O O Li Nb O O O Li O Nb O O Li", "tags": "10001011101011000110110111110011001110110101000100010101111001010000100011221212111121222222212221121212211211221112122212211111111212221122122111111111111111111111", "positions_angstrom": [[9.791, 3.26, 10.044], [0.514, 7.755, 8.258], [7.578, 5.099, 6.297], [5.448, 2.96, 7.651], [6.789, 0.809, 13.896], [6.96, 9.418, 6.08], [1.092, 4.248, 14.131], [9.138, 4.618, 10.681], [2.559, 0.604, 9.624], [1.35, 4.02, 5.712], [9.356, 5.729, 15.982], [0.034, 3.964, 6.697], [1.279, 1.58, 9.647], [9.533, 0.204, 13.967], [3.249, 5.728, 5.943], [6.077, 6.374, 8.55], [7.47, 6.648, 5.723], [9.709, 5.973, 9.897], [10.198, 1.7, 10.019], [3.808, 7.034, 6.707], [6.339, 3.277, 10.826], [7.506, 4.447, 10.735], [5.039, 7.69, 5.878], [4.278, 10.145, 11.744], [0.833, 3.997, 16.898], [7.673, 9.734, 10.63], [7.162, 1.966, 10.374], [5.152, 7.038, 11.539], [6.71, 7.757, 7.984], [0.316, 5.029, 7.888], [6.795, 0.375, 10.054], [0.818, 7.913, 13.135], [4.504, 6.445, 8.081], [2.979, 3.756, 7.784], [10.402, 8.793, 12.104], [2.797, 0.062, 11.152], [9.694, 4.733, 12.203], [4.164, 3.02, 8.608], [2.01, 3.308, 13.154], [4.266, 0.312, 13.268], [4.05, 3.232, 5.46], [1.856, 6.016, 9.838], [5.555, 2.891, 6.045], [2.794, 7.5, 16.362], [9.461, 0.794, 8.891], [3.743, 1.508, 9.016], [9.966, 0.881, 7.361], [5.322, 0.371, 10.806], [0.534, 10.145, 7.049], [2.902, 4.169, 6.192], [2.411, 9.718, 8.788], [6.033, 6.664, 10.195], [6.595, 4.036, 5.532], [5.822, 6.83, 13.01], [0.008, 2.388, 7.085], [0.012, 7.147, 14.339], [4.504, 8.542, 11.663], [3.932, 5.994, 11.46], [1.627, 6.753, 12.365], [0.559, 6.25, 8.899], [9.084, 4.483, 6.131], [6.763, 6.844, 14.342], [1.488, 8.949, 7.702], [4.955, 3.626, 9.964], [8.576, 0.774, 6.551], [6.12, 1.372, 5.87], [6.996, 5.216, 7.832], [7.029, 0.372, 6.806], [2.37, 5.725, 11.36], [2.605, 8.134, 6.816], [6.599, 0.377, 8.43], [6.583, 7.89, 6.359], [9.899, 2.645, 16.644], [2.88, 8.977, 19.983], [6.54, 5.518, 23.532], [1.621, 0.27, 21.726], [4.093, 3.584, 19.309], [2.732, 9.017, 22.008], [8.181, 1.322, 16.453], [9.398, 3.768, 21.528], [3.343, 3.148, 14.13], [2.477, 4.204, 15.847], [6.957, 9.846, 17.021], [6.65, 2.353, 17.595], [4.098, 2.02, 23.496], [0.823, 10.342, 17.124], [0.146, 0.266, 23.113], [4.151, 0.27, 21.532], [9.346, 2.019, 23.487], [2.735, 2.019, 22.017], [7.982, 5.517, 22.004], [9.345, 5.522, 23.483], [6.541, 9.013, 23.532], [9.175, 3.396, 14.77], [1.289, 2.018, 23.54], [5.396, 0.264, 23.117], [4.148, 3.767, 21.533], [2.923, 7.041, 17.884], [2.584, 0.178, 17.781], [6.867, 3.765, 21.725], [4.077, 7.386, 19.435], [5.395, 7.265, 23.11], [5.739, 6.748, 18.375], [5.396, 3.766, 23.118], [7.984, 2.017, 22.01], [5.991, 4.074, 18.599], [3.194, 5.458, 19.886], [1.618, 3.768, 21.727], [0.208, 6.718, 18.089], [6.296, 6.306, 15.832], [9.396, 7.266, 21.521], [6.868, 0.266, 21.723], [8.21, 5.796, 19.697], [8.2, 3.731, 17.409], [7.953, 10.246, 15.178], [0.143, 3.768, 23.116], [7.345, 5.488, 17.933], [2.732, 5.519, 22.01], [1.288, 5.52, 23.534], [9.4, 0.271, 21.525], [8.293, 7.44, 17.584], [4.146, 7.265, 21.526], [6.541, 2.014, 23.536], [3.835, 0.22, 19.256], [7.565, 1.429, 19.166], [2.894, 2.028, 19.937], [8.453, 10.389, 18.399], [4.959, 1.739, 18.508], [7.014, 8.425, 14.808], [2.615, 6.138, 15.512], [4.947, 9.109, 18.528], [0.143, 7.267, 23.108], [10.304, 9.312, 18.813], [1.615, 7.268, 21.716], [4.098, 9.015, 23.483], [7.982, 9.016, 22.002], [5.875, 8.175, 16.903], [0.667, 1.305, 15.822], [6.866, 7.267, 21.715], [1.29, 9.014, 23.532], [9.356, 7.517, 19.449], [9.347, 9.018, 23.478], [4.096, 5.52, 23.488], [5.828, 3.08, 12.412], [0.417, 0.18, 12.856], [2.17, 4.152, 11.772], [4.086, 8.375, 15.864], [10.046, 7.375, 16.454], [10.138, 1.202, 18.205], [9.019, 8.685, 10.817], [9.514, 9.303, 16.253], [3.403, 4.034, 17.534], [1.403, 8.389, 16.306], [0.307, 0.332, 20.11], [9.618, 4.998, 14.099], [1.433, 1.811, 12.954], [5.604, 2.438, 15.625], [8.015, 5.992, 13.804], [3.416, 9.516, 14.43], [1.684, 9.236, 13.655], [5.354, 1.937, 13.873], [8.004, 8.986, 19.857], [9.98, 0.899, 11.396], [1.804, 5.522, 18.426]]}, "structure_after_r2SCAN": {"cell_angstrom": [10.5, 10.5, 29.0], "elements": "O O Si O O O O Si Si O O Si O O O Si O O Si Si Si O O Si O O O Si O O Si Si O O O O O Si Si O O O Si Si O O Si O O Si O O O O O O O O O Si O Si Si O O O O Si Si O O Si Hf O O O Hf Hf O O O Hf O Hf O Hf Hf O O Hf Hf O O O O Hf O O O O Hf Hf O Hf Hf O O O O O O O O O Hf Hf Hf Hf O O O O O Hf O O Hf O O O O Hf O O O Hf Hf O O O Hf O O O Nb O O Nb O Li O O O Li Nb O O O Li O Nb O O Li", "tags": "10001011101011000110110111110011001110110101000100010101111001010000100011221212111121222222212221121212211211221112122212211111111212221122122111111111111111111111", "positions_angstrom": [[9.803, 3.269, 9.92], [0.514, 7.755, 8.258], [7.578, 5.099, 6.297], [5.448, 2.96, 7.651], [6.891, 0.784, 13.719], [6.96, 9.418, 6.08], [1.213, 4.242, 13.941], [9.165, 4.605, 10.607], [2.565, 0.602, 9.614], [1.35, 4.02, 5.712], [9.341, 5.727, 15.807], [0.034, 3.964, 6.697], [1.289, 1.575, 9.618], [9.654, 0.18, 13.844], [3.249, 5.728, 5.943], [6.077, 6.374, 8.55], [7.47, 6.648, 5.723], [9.726, 5.992, 9.884], [10.211, 1.714, 9.989], [3.808, 7.034, 6.707], [6.383, 3.29, 10.771], [7.541, 4.459, 10.648], [5.039, 7.69, 5.878], [4.315, 10.142, 11.719], [0.974, 3.999, 16.636], [7.684, 9.737, 10.641], [7.198, 1.972, 10.329], [5.192, 7.045, 11.492], [6.71, 7.757, 7.984], [0.316, 5.029, 7.888], [6.823, 0.382, 10.048], [0.917, 7.908, 12.98], [4.504, 6.445, 8.081], [2.979, 3.756, 7.784], [10.51, 8.796, 11.956], [2.825, 0.046, 11.131], [9.787, 4.645, 12.092], [4.164, 3.02, 8.608], [2.117, 3.296, 12.965], [4.326, 0.3, 13.237], [4.05, 3.232, 5.46], [1.914, 6.025, 9.735], [5.555, 2.891, 6.045], [2.976, 7.438, 16.126], [9.461, 0.794, 8.891], [3.743, 1.508, 9.016], [9.966, 0.881, 7.361], [5.347, 0.402, 10.795], [0.534, 10.145, 7.049], [2.902, 4.169, 6.192], [2.411, 9.718, 8.788], [6.089, 6.669, 10.173], [6.595, 4.036, 5.532], [5.861, 6.804, 12.941], [0.008, 2.388, 7.085], [0.104, 7.12, 14.176], [4.544, 8.545, 11.613], [3.993, 5.992, 11.371], [1.684, 6.714, 12.236], [0.559, 6.25, 8.899], [9.084, 4.483, 6.131], [6.913, 6.783, 14.171], [1.488, 8.949, 7.702], [4.976, 3.627, 9.946], [8.576, 0.774, 6.551], [6.12, 1.372, 5.87], [6.996, 5.216, 7.832], [7.029, 0.372, 6.806], [2.443, 5.708, 11.235], [2.605, 8.134, 6.816], [6.599, 0.377, 8.43], [6.583, 7.89, 6.359], [10.103, 2.575, 16.44], [3.064, 8.905, 19.695], [6.741, 5.439, 23.25], [1.822, 0.191, 21.444], [4.291, 3.5, 19.052], [2.933, 8.938, 21.726], [8.379, 1.268, 16.251], [9.598, 3.689, 21.245], [3.461, 3.124, 13.922], [2.644, 4.176, 15.622], [7.108, 9.847, 16.822], [6.882, 2.286, 17.423], [4.298, 1.941, 23.214], [1.051, 10.285, 16.868], [0.346, 0.187, 22.831], [4.352, 0.192, 21.25], [9.547, 1.94, 23.205], [2.936, 1.94, 21.735], [8.182, 5.438, 21.722], [9.545, 5.443, 23.201], [6.742, 8.934, 23.25], [9.294, 3.343, 14.605], [1.489, 1.939, 23.258], [5.597, 0.185, 22.835], [4.349, 3.688, 21.251], [3.093, 6.94, 17.633], [2.859, 0.106, 17.421], [7.068, 3.686, 21.443], [4.262, 7.292, 19.172], [5.596, 7.186, 22.828], [5.952, 6.684, 18.172], [5.596, 3.687, 22.836], [8.184, 1.938, 21.728], [6.171, 4.03, 18.284], [3.381, 5.371, 19.618], [1.819, 3.689, 21.444], [0.363, 6.652, 17.809], [6.473, 6.221, 15.653], [9.596, 7.187, 21.239], [7.069, 0.187, 21.44], [8.418, 5.728, 19.399], [8.45, 3.645, 17.24], [8.052, 10.213, 14.977], [0.344, 3.688, 22.833], [7.558, 5.423, 17.625], [2.932, 5.44, 21.728], [1.488, 5.441, 23.252], [9.6, 0.192, 21.243], [8.431, 7.467, 17.352], [4.347, 7.186, 21.244], [6.741, 1.935, 23.254], [4.019, 0.142, 18.984], [7.836, 1.374, 18.97], [3.062, 1.943, 19.64], [8.684, 10.324, 18.162], [5.219, 1.655, 18.358], [7.196, 8.355, 14.636], [2.804, 6.097, 15.244], [5.134, 9.027, 18.293], [0.344, 7.188, 22.825], [10.524, 9.242, 18.552], [1.815, 7.189, 21.433], [4.299, 8.936, 23.2], [8.182, 8.937, 21.72], [6.087, 8.126, 16.726], [0.881, 1.248, 15.556], [7.066, 7.188, 21.433], [1.49, 8.935, 23.25], [9.539, 7.446, 19.195], [9.548, 8.939, 23.196], [4.297, 5.441, 23.206], [5.93, 3.128, 12.361], [0.54, 0.181, 12.751], [2.262, 4.12, 11.575], [4.281, 8.306, 15.668], [10.166, 7.375, 16.224], [10.392, 1.142, 17.962], [9.022, 8.654, 10.79], [9.678, 9.299, 16.057], [3.548, 3.926, 17.297], [1.582, 8.326, 16.073], [0.534, 0.298, 19.844], [9.734, 4.957, 13.976], [1.541, 1.813, 12.767], [5.742, 2.406, 15.484], [8.136, 5.959, 13.545], [3.484, 9.547, 14.41], [1.794, 9.204, 13.517], [5.46, 1.92, 13.754], [8.206, 8.92, 19.592], [10.0, 0.938, 11.371], [1.954, 5.429, 18.192]]}, "run_times": ["melt and quench of 2 cells with the learned potential PET-MAD, 64 runs (164 atoms): 2,127 to 5,883 s each on 4 vCPUs (AMD EPYC, Intel Xeon).", "r²SCAN relaxation, 125 runs (164 atoms): 100 to 627 s each on 16 vCPUs (AMD EPYC, Intel Xeon).", "HSE06 single point, 4 runs (164 atoms): 667 to 823 s each on 16 vCPUs (AMD EPYC, Intel Xeon)."]}